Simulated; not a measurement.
{"formula": "Ba3Ti3O6(BO3)2", "space_group": "P-62m", "property": "infrared spectrum", "method": {"name": "r²SCAN, from the harmonic vibrations at Γ and the Born charges", "program": "dft", "known_error": "In our tests of r²SCAN on 200 measured infrared and Raman lines of 41 crystals, half of the frequencies were within 1.6% and nine in ten within 7%, soft ones worst, but no intensity was compared with a measurement."}, "notes": ["By symmetry, the optical modes are 6A1′ + 6E″, seen in Raman spectra alone; 5A2″, seen in infrared spectra alone; 13E′, seen in both Raman and infrared spectra; and 2A1″ + 6A2′, seen in neither.", "Only a few kinds of bond are examined in naming a mode's motion, so it may also stretch others.", "The lines are at their harmonic, transverse frequencies, and a negative one is imaginary. Stability away from Γ wasn't calculated. Intensities are areas, averaged over directions and for a mole of the formula as it's written. A relative one has the largest as 100, and is null where symmetry forbids the line. Brackets give the direction of the field that is absorbed. Only the main shares of the kinetic energy are given.", "The remaining notes are on the crystal's structure and ground state.", "The gap in r²SCAN is typically 20 to 30% too narrow, by our tests."], "caution": "Some of these results are doubtful; see the notes after them.", "structure": {"cell": {"a": 8.8, "c": 3.814}, "sites": [["Ba", "3f", 0.4041, 0, 0], ["Ti", "3g", 0.7657, 0, 0.5], ["B", "2d", "1/3", "2/3", 0.5], ["O", "3f", 0.7363, 0, 0], ["O", "3g", 0.1855, 0, 0.5], ["O", "6k", 0.1858, 0.6813, 0.5]], "relaxed_in": "r²SCAN", "starting_structure": "a measured one from the Crystallography Open Database"}, "values": {"infrared_active_lines": 18, "strongest_line_cm-1": null, "as_calculated_for_the_unstable_structure": {"strongest_line_cm-1": null, "its_intensity_km_per_mol": null, "total_intensity_km_per_mol": 33747, "highest_polar_longitudinal_frequency_cm-1": 1375, "lines": [{"frequency_cm-1": -157, "symmetry": "A2″ (∥ c)", "relative_intensity": 100, "raman_active": false, "kinetic_energy": "Ti 62%, O 35%", "motion": "stretches Ti–O"}, {"frequency_cm-1": -153, "symmetry": "E″", "relative_intensity": null, "raman_active": true, "kinetic_energy": "Ti 71%, O 29%", "motion": "stretches Ti–O"}, {"frequency_cm-1": 73, "symmetry": "A2′", "relative_intensity": null, "raman_active": false, "kinetic_energy": "Ba 81%, O 16%"}, {"frequency_cm-1": 80, "symmetry": "E′ (⊥ c)", "relative_intensity": 2, "raman_active": true, "kinetic_energy": "Ba 91%"}, {"frequency_cm-1": 84, "symmetry": "E″", "relative_intensity": null, "raman_active": true, "kinetic_energy": "Ba 93%"}, {"frequency_cm-1": 87, "symmetry": "A1′", "relative_intensity": null, "raman_active": true, "kinetic_energy": "Ba 98%"}, {"frequency_cm-1": 113, "symmetry": "E′ (⊥ c)", "relative_intensity": 17, "raman_active": true, "kinetic_energy": "Ba 45%, O 40%"}, {"frequency_cm-1": 118, "symmetry": "E″", "relative_intensity": null, "raman_active": true, "kinetic_energy": "O 71%, Ti 25%", "motion": "turns BO₃ groups"}, {"frequency_cm-1": 121, "symmetry": "A2′", "relative_intensity": null, "raman_active": false, "kinetic_energy": "O 76%, Ti 15%", "motion": "turns BO₃ groups"}, {"frequency_cm-1": 133, "symmetry": "A2″ (∥ c)", "relative_intensity": 5, "raman_active": false, "kinetic_energy": "Ba 46%, O 33%, Ti 17%"}, {"frequency_cm-1": 174, "symmetry": "E′ (⊥ c)", "relative_intensity": 3, "raman_active": true, "kinetic_energy": "O 75%, Ti 18%"}, {"frequency_cm-1": 177, "symmetry": "A2′", "relative_intensity": null, "raman_active": false, "kinetic_energy": "O 65%, Ti 31%"}, {"frequency_cm-1": 193, "symmetry": "E″", "relative_intensity": null, "raman_active": true, "kinetic_energy": "O 98%", "motion": "turns BO₃ groups"}, {"frequency_cm-1": 197, "symmetry": "A1′", "relative_intensity": null, "raman_active": true, "kinetic_energy": "O 99%", "motion": "turns BO₃ groups"}, {"frequency_cm-1": 217, "symmetry": "A1″", "relative_intensity": null, "raman_active": false, "kinetic_energy": "O 84%, B 16%", "motion": "shifts BO₃ groups"}, {"frequency_cm-1": 225, "symmetry": "E′ (⊥ c)", "relative_intensity": 39, "raman_active": true, "kinetic_energy": "O 52%, Ti 38%", "motion": "stretches Ti–O"}, {"frequency_cm-1": 249, "symmetry": "A1′", "relative_intensity": null, "raman_active": true, "kinetic_energy": "O 74%, Ti 26%"}, {"frequency_cm-1": 288, "symmetry": "E′ (⊥ c)", "relative_intensity": 0, "raman_active": true, "kinetic_energy": "O 90%"}, {"frequency_cm-1": 291, "symmetry": "A2″ (∥ c)", "relative_intensity": 9, "raman_active": false, "kinetic_energy": "O 94%"}, {"frequency_cm-1": 301, "symmetry": "E′ (⊥ c)", "relative_intensity": 1, "raman_active": true, "kinetic_energy": "O 63%, Ti 30%"}, {"frequency_cm-1": 306, "symmetry": "E″", "relative_intensity": null, "raman_active": true, "kinetic_energy": "O 99%"}, {"frequency_cm-1": 326, "symmetry": "A2′", "relative_intensity": null, "raman_active": false, "kinetic_energy": "Ti 50%, O 44%"}, {"frequency_cm-1": 330, "symmetry": "E′ (⊥ c)", "relative_intensity": 20, "raman_active": true, "kinetic_energy": "O 85%"}, {"frequency_cm-1": 424, "symmetry": "A1′", "relative_intensity": null, "raman_active": true, "kinetic_energy": "O 81%, Ti 19%"}, {"frequency_cm-1": 426, "symmetry": "E″", "relative_intensity": null, "raman_active": true, "kinetic_energy": "O 98%", "motion": "stretches Ti–O"}, {"frequency_cm-1": 454, "symmetry": "A2″ (∥ c)", "relative_intensity": 15, "raman_active": false, "kinetic_energy": "O 97%", "motion": "stretches Ti–O"}, {"frequency_cm-1": 460, "symmetry": "A1′", "relative_intensity": null, "raman_active": true, "kinetic_energy": "Ti 52%, O 46%"}, {"frequency_cm-1": 473, "symmetry": "E′ (⊥ c)", "relative_intensity": 10, "raman_active": true, "kinetic_energy": "Ti 48%, O 45%"}, {"frequency_cm-1": 551, "symmetry": "A2′", "relative_intensity": null, "raman_active": false, "kinetic_energy": "O 99%", "motion": "stretches Ti–O"}, {"frequency_cm-1": 598, "symmetry": "E′ (⊥ c)", "relative_intensity": 0, "raman_active": true, "kinetic_energy": "O 86%", "motion": "bends BO₃ groups"}, {"frequency_cm-1": 612, "symmetry": "E′ (⊥ c)", "relative_intensity": 2, "raman_active": true, "kinetic_energy": "O 88%", "motion": "bends BO₃ groups"}, {"frequency_cm-1": 717, "symmetry": "A1″", "relative_intensity": null, "raman_active": false, "kinetic_energy": "B 84%, O 16%", "motion": "bends BO₃ groups"}, {"frequency_cm-1": 717, "symmetry": "A2″ (∥ c)", "relative_intensity": 1, "raman_active": false, "kinetic_energy": "B 84%, O 16%", "motion": "bends BO₃ groups"}, {"frequency_cm-1": 729, "symmetry": "E′ (⊥ c)", "relative_intensity": 43, "raman_active": true, "kinetic_energy": "O 90%", "motion": "stretches Ti–O"}, {"frequency_cm-1": 998, "symmetry": "A2′", "relative_intensity": null, "raman_active": false, "kinetic_energy": "O 100%", "motion": "stretches B–O symmetrically"}, {"frequency_cm-1": 1013, "symmetry": "A1′", "relative_intensity": null, "raman_active": true, "kinetic_energy": "O 100%", "motion": "stretches B–O symmetrically"}, {"frequency_cm-1": 1271, "symmetry": "E′ (⊥ c)", "relative_intensity": 48, "raman_active": true, "kinetic_energy": "B 73%, O 27%", "motion": "stretches B–O antisymmetrically"}, {"frequency_cm-1": 1326, "symmetry": "E′ (⊥ c)", "relative_intensity": 24, "raman_active": true, "kinetic_energy": "B 68%, O 31%", "motion": "stretches B–O antisymmetrically"}]}}, "ground_state": {"method": "r²SCAN", "program": "dft", "energy_above_hull_meV_per_atom": 14, "magnetic_order": "none"}, "notes_on_the_results": {"notes": ["The mode at 157i cm⁻¹ would give the strongest line if its frequency were real. No line or strength counts as a value, since the structure is unstable.", "The Born charges, as means over directions and each element's atoms, are 2.83 for Ba, 6.33 for Ti, 2.40 for B and −2.69 for O. A line's dipole needn't follow from the mean Born charges, since their principal values run from 2.24 to 3.43 for Ba, from 5.34 to 7.98 for Ti, from 0.22 to 3.50 for B and from −6.47 to −1.41 for O.", "An imaginary frequency means that in r²SCAN the crystal would distort along that vibration. Moving the atoms along the vibration at 157i cm⁻¹ would lower the space group to P31m."]}, "run_times": {"this_property": ["r²SCAN DFPT Γ-point phonons, permittivity and Born charges with their ground state (20 atoms, 63 k-points, further k-points of its own for the field's response): 2.0 min on 4 vCPUs (AMD EPYC 9R45)."]}}